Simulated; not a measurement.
{"molecule": "Mo(vinyl)F5", "what": "How pentafluoro(vinyl)molybdenum ionises, takes up an electron and breaks into ions, in the gas", "formula": "C2H3F5Mo", "ligands": {"vinyl": "vinyl"}, "about": "Each species is calculated as one molecule in vacuum, in its lowest form found. Molecules are chosen to fill series, and some have never been made.", "series": ["The ions of MoF5X, in the gas", "Ions by the loss of X from MoF5X, in the gas", "Ions by the loss of F from MoF5X, in the gas"], "method": {"program": "PySCF 2.15.1, with density fitting. Our own code converges most of its orbitals, by direct minimisation, moves the atoms, and does some of its sums in a faster order.", "structures": "Relaxed in ωB97X-D3(BJ) and def2-TZVP (def2-SVP on C and H past 12 atoms), with core potentials beyond Kr, and with diffuse s and p functions for an anion. Differences of its forces gave the harmonic vibrations. Hirshfeld's charges and spins rest on spherical, spin-restricted Hartree–Fock atoms in their ground configurations, with fractional fillings.", "search": "A neutral's shapes, conformers and spins were searched with the learned potential OrbMol-v2, and then with DFT. Each ion was relaxed in its likely spins, first in def2-SVP, from the neutral's structure, from forms that the potential proposed and, with up to 8 atoms, from stretched and bent ones. It's the lowest form that any start reached, even if its bonds changed. Other isomers weren't searched for, and may lie lower.", "energies": "Differences of single points on those structures, with all electrons and scalar relativity (X2C), in x2c-TZVPPall with diffuse s, p and d functions (on H, x2c-TZVPall with a diffuse s). Each electronic state is the lowest found in ωB97X-D3(BJ), and the other methods start from it. Open shells are unrestricted, and so is a singlet where that was found to lower it. The main method is ωB97M-V, whose VV10 term is added after convergence, and B2GP-PLYP is a double hybrid. Each species has the spin that is lowest in ωB97M-V, unless all three other functionals put another lower. PBE0, and r²SCAN more so, tend to spread a hole or an extra electron too widely, which makes such ions too stable. An anion counts only if it holds its electron, in ωB97M-V and at its own structure, since the energy of one that doesn't depends on the basis.", "shared_terms": "Every method's value includes the same spin–orbit shift, from two-component X2C with Boettger's screening, in a split-valence basis, with 30% exact and 70% non-collinear Slater exchange, whose spin part is scaled where a transition metal's spin would otherwise change. In tests that scaling itself lowered a state by up to 0.14 eV (2% of an ionisation energy), and which states had it isn't recorded. The shift can also miss much of a degenerate level's lowering, which matters most in small radicals of heavy metals. Adiabatic values and thresholds are for 0 K, with the same unscaled zero-point energies. Vertical ones have none. An affinity is positive where the anion lies below the neutral.", "neutrals_whose_search_was_refined_in_PBE0-D3(BJ)_in_dft": ["Mo(vinyl)F5", "MoF5", "C2H3"]}, "checks_against_measurements": ["On 24 measured vertical ionisation energies of transition metals' compounds (d⁰ and d¹⁰ halides and oxides, metallocenes and two carbonyls), ωB97M-V is off by a mean of 0.22 eV (2.3%), which passes the limit of 5% that was set beforehand, as do its trends. It had no case like this one, so this counts as unchecked.", "On 23 measured adiabatic ionisation energies of transition metals' compounds (small oxides, carbonyls, Cp compounds and three monofluorides), ωB97M-V is off by a mean of 0.22 eV (2.9%), which passes the limit of 5% that was set beforehand, as do its trends. It had no case like this one, so this counts as unchecked.", "On 36 measured adiabatic electron affinities of transition metals' compounds (mostly oxides and carbonyls, with only two halides), ωB97M-V is off by a mean of 0.20 eV (9.8%), which passes the limit of 12% that was set beforehand, as do its trends. It had no case like this one, so this counts as unchecked.", "On 14 measured vertical detachment energies (two thirds of them of metal halides' closed-shell anions), ωB97M-V is off by a mean of 0.13 eV (2.7%), but that is too few to judge. It gave no value for 1 more. Its mean signed error is -2.0%, and its largest is 0.22 eV. Its differences between related molecules are 17% off, and 5 of the 5 that are clearly not zero have the right sign. The other methods' mean errors are PBE0-D3(BJ) 11.1% on 14, r²SCAN-D4 15.0% on 14, B2GP-PLYP-D3(BJ) 5.4% on 14, CCSD(T) 1.2% on 14.", "On 16 measured thresholds of dissociative ionisation (of halomethanes, three hydrides and three carbonyls), ωB97M-V is off by a mean of 0.25 eV (2.1%), which passes the limit of 3% that was set beforehand, as do its trends. It had no case like this one, so this counts as unchecked.", "Vertical affinities and the other thresholds have no check of their own."], "check_of_the_search": "120 of these molecules, of up to 25 atoms, were drawn at random and calculated again from other starts, with twice the search. Of 63 main-group ones, 59 kept their ionisation energies and adiabatic affinity within 0.05 eV (about 0.5% of an ionisation energy), and in 1 a value changed by over 0.2 eV or only one search found the ion. Of 57 with a transition metal, 54 kept their ionisation energies and adiabatic affinity within 0.05 eV (about 0.5% of an ionisation energy), and in none a value changed by over 0.2 eV or only one search found the ion.", "check_in_a_second_code": "Psi4 1.11 repeated ωB97M-V's single points for 56 small molecules drawn at random, from its own first guess and with no search for the electronic state. Of 99 adiabatic ionisation energies and affinities, 88 agree within 0.02 eV (about 0.2% of an ionisation energy, or 1% of an affinity), and 9 differ by over 0.1 eV. In 8 of those Psi4's total energies are the higher, as they would be if it stopped in a higher state. The median difference is 0.3 meV. ", "doubts": ["Some of these results are doubtful; see the notes after them."], "ionisation": {"vertical_ionisation_energy": {"eV": {"ωB97M-V": 11.16, "PBE0-D3(BJ)": 11.11, "r²SCAN-D4": 10.98, "B2GP-PLYP-D3(BJ)": 11.17}, "agreement": "They agree on its sign, and span 0.19 eV (2% of ωB97M-V's).", "of_which_eV": {"spin–orbit": 0.0}}, "adiabatic_ionisation_energy": {"the_ion_is": "rearranged", "eV": {"ωB97M-V": 8.15, "PBE0-D3(BJ)": 8.33, "r²SCAN-D4": 8.67, "B2GP-PLYP-D3(BJ)": 8.42}, "agreement": "They agree on its sign, and span 0.52 eV (6% of ωB97M-V's).", "of_which_eV": {"zero-point": -0.02, "spin–orbit": 0.0}}, "the_ion's_relaxation_from_the_neutral's_structure_in_ωB97M-V_eV": -2.98, "the_orbital_that_is_emptied_in_ωB97M-V": {"percent_on": {"C 2p": 89, "F 2p": 5, "beyond the free atoms' filled and partly filled shells": 5}, "rms_radius_Å": 1.4, "without_that_electron_it_is_a": "doublet"}, "notes": ["Mo(vinyl)F5⁺ has 1 stretched or broken Mo–C bond (3.24 Å) and 1 new C–F contact at a bonding distance (1.45 Å).", "A spectrum is unlikely to show the adiabatic value, since that form is so unlike the neutral, and a barrier may lie between them.", "In the search's def2-SVP, the lowest form with the neutral's bonds is a doublet 2.0 eV higher, which may not be a minimum."]}, "attachment": {"vertical_electron_affinity": {"eV": {"ωB97M-V": 3.19, "PBE0-D3(BJ)": 3.01, "r²SCAN-D4": 2.58, "B2GP-PLYP-D3(BJ)": 2.97}, "agreement": "They agree on its sign, and span 0.61 eV (19% of ωB97M-V's).", "of_which_eV": {"spin–orbit": 0.0}}, "adiabatic_electron_affinity": {"eV": {"ωB97M-V": 3.82, "PBE0-D3(BJ)": 3.59, "r²SCAN-D4": 3.29, "B2GP-PLYP-D3(BJ)": 3.61}, "agreement": "They agree on its sign, and span 0.53 eV (14% of ωB97M-V's).", "of_which_eV": {"zero-point": 0.09, "spin–orbit": 0.01}}, "anion's_vertical_detachment_energy": {"eV": {"ωB97M-V": 4.29, "PBE0-D3(BJ)": 4.01, "r²SCAN-D4": 3.53, "B2GP-PLYP-D3(BJ)": 3.87}, "agreement": "They agree on its sign, and span 0.76 eV (18% of ωB97M-V's).", "of_which_eV": {"spin–orbit": 0.01}}, "the_ion's_relaxation_from_the_neutral's_structure_in_ωB97M-V_eV": -0.53, "the_extra_electron's_orbital_in_the_relaxed_anion_in_ωB97M-V": {"percent_on": {"Mo 4d": 64, "F 2p": 22, "C 2p": 10, "beyond the free atoms' filled and partly filled shells": 5}, "rms_radius_Å": 1.5, "without_that_electron_it_is_a": "singlet"}}, "breaking": {"a_threshold_is": "The least energy that an electron has to bring, for two parts at rest in their lowest forms. An ion can appear later than that, since no barrier or rate of breaking is calculated, and attachment happens only at the molecule's resonances, which aren't calculated either. A negative threshold means that the step gives out energy. To break a bond into neutrals or an ion pair, an electron usually has to excite the molecule first, which can take several eV more than the energy given. Only the breaks that are listed were calculated, and another, such as one within a ligand or the loss of H2 or HX, may need less.", "breaks": [{"parts": [{"species": "MoF5", "name": "molybdenum pentafluoride", "spins": {"MoF5": "doublet", "MoF5⁺": "singlet", "MoF5⁻": "triplet"}, "in_ωB97M-V_eV": {"adiabatic ionisation energy": 10.23, "adiabatic electron affinity": 3.35}}, {"species": "C2H3", "name": "vinyl radical", "spins": {"C2H3": "doublet", "C2H3⁺": "singlet", "C2H3⁻": "singlet"}, "in_ωB97M-V_eV": {"adiabatic ionisation energy": 8.45, "adiabatic electron affinity": 0.7}}], "thresholds": [{"bond dissociation energy at 0 K": "Mo(vinyl)F5 → MoF5 + C2H3", "eV": {"ωB97M-V": 1.28, "PBE0-D3(BJ)": 1.35, "r²SCAN-D4": 1.59, "B2GP-PLYP-D3(BJ)": 1.48}, "agreement": "They agree on its sign, and span 0.31 eV (24% of ωB97M-V's).", "of_which_eV": {"zero-point": -0.2, "spin–orbit": -0.01}}, {"dissociative ionisation": "e⁻ + Mo(vinyl)F5 → MoF5⁺ + C2H3 + 2 e⁻", "eV": {"ωB97M-V": 11.51, "PBE0-D3(BJ)": 11.42, "r²SCAN-D4": 11.26, "B2GP-PLYP-D3(BJ)": 11.45}, "agreement": "They agree on its sign, and span 0.25 eV (2% of ωB97M-V's).", "of_which_eV": {"zero-point": -0.15, "spin–orbit": 0.0}, "dissociation_energy_of_Mo(vinyl)F5⁺_into_these_in_ωB97M-V_eV": 3.35}, {"dissociative ionisation": "e⁻ + Mo(vinyl)F5 → MoF5 + C2H3⁺ + 2 e⁻", "eV": {"ωB97M-V": 9.73, "PBE0-D3(BJ)": 10.05, "r²SCAN-D4": 10.34, "B2GP-PLYP-D3(BJ)": 10.06}, "agreement": "They agree on its sign, and span 0.61 eV (6% of ωB97M-V's).", "of_which_eV": {"zero-point": -0.25, "spin–orbit": -0.01}, "dissociation_energy_of_Mo(vinyl)F5⁺_into_these_in_ωB97M-V_eV": 1.57}, {"dissociative attachment": "e⁻ + Mo(vinyl)F5 → MoF5⁻ + C2H3", "eV": {"ωB97M-V": -2.07, "PBE0-D3(BJ)": -1.81, "r²SCAN-D4": -1.3, "B2GP-PLYP-D3(BJ)": -1.77}, "agreement": "They agree on its sign, and span 0.77 eV (37% of ωB97M-V's).", "of_which_eV": {"zero-point": -0.24, "spin–orbit": 0.0}, "dissociation_energy_of_Mo(vinyl)F5⁻_into_these_in_ωB97M-V_eV": 1.75}, {"dissociative attachment": "e⁻ + Mo(vinyl)F5 → MoF5 + C2H3⁻", "eV": {"ωB97M-V": 0.58, "PBE0-D3(BJ)": 0.83, "r²SCAN-D4": 1.12, "B2GP-PLYP-D3(BJ)": 0.88}, "agreement": "They agree on its sign, and span 0.54 eV (93% of ωB97M-V's).", "of_which_eV": {"zero-point": -0.22, "spin–orbit": -0.01}, "dissociation_energy_of_Mo(vinyl)F5⁻_into_these_in_ωB97M-V_eV": 4.39}, {"ion pair": "e⁻ + Mo(vinyl)F5 → MoF5⁻ + C2H3⁺ + e⁻", "eV": {"ωB97M-V": 6.38, "PBE0-D3(BJ)": 6.89, "r²SCAN-D4": 7.46, "B2GP-PLYP-D3(BJ)": 6.81}, "agreement": "They agree on its sign, and span 1.08 eV (17% of ωB97M-V's).", "of_which_eV": {"zero-point": -0.29, "spin–orbit": 0.0}}]}, {"parts": [{"species": "Mo(vinyl)F4", "name": "tetrafluoro(vinyl)molybdenum", "spins": {"Mo(vinyl)F4": "doublet", "Mo(vinyl)F4⁺": "singlet", "Mo(vinyl)F4⁻": "triplet"}, "in_ωB97M-V_eV": {"adiabatic ionisation energy": 9.24, "adiabatic electron affinity": 2.89}}, {"species": "F", "name": "fluorine atom", "spins": {"F": "doublet", "F⁺": "triplet", "F⁻": "singlet"}, "in_ωB97M-V_eV": {"adiabatic ionisation energy": 17.43, "adiabatic electron affinity": 3.34}}], "thresholds": [{"bond dissociation energy at 0 K": "Mo(vinyl)F5 → Mo(vinyl)F4 + F", "eV": {"ωB97M-V": 2.99, "PBE0-D3(BJ)": 3.02, "r²SCAN-D4": 3.54, "B2GP-PLYP-D3(BJ)": 3.09}, "agreement": "They agree on its sign, and span 0.55 eV (18% of ωB97M-V's).", "of_which_eV": {"zero-point": -0.1, "spin–orbit": -0.01}}, {"dissociative ionisation": "e⁻ + Mo(vinyl)F5 → Mo(vinyl)F4⁺ + F + 2 e⁻", "eV": {"ωB97M-V": 12.23, "PBE0-D3(BJ)": 12.11, "r²SCAN-D4": 12.31, "B2GP-PLYP-D3(BJ)": 12.12}, "agreement": "They agree on its sign, and span 0.20 eV (2% of ωB97M-V's).", "of_which_eV": {"zero-point": -0.07, "spin–orbit": 0.0}, "dissociation_energy_of_Mo(vinyl)F5⁺_into_these_in_ωB97M-V_eV": 4.07}, {"dissociative ionisation": "e⁻ + Mo(vinyl)F5 → Mo(vinyl)F4 + F⁺ + 2 e⁻", "eV": {"ωB97M-V": 20.42, "PBE0-D3(BJ)": 20.45, "r²SCAN-D4": 21.06, "B2GP-PLYP-D3(BJ)": 20.46}, "agreement": "They agree on its sign, and span 0.64 eV (3% of ωB97M-V's).", "of_which_eV": {"zero-point": -0.1, "spin–orbit": 0.0}, "dissociation_energy_of_Mo(vinyl)F5⁺_into_these_in_ωB97M-V_eV": 12.26}, {"dissociative attachment": "e⁻ + Mo(vinyl)F5 → Mo(vinyl)F4⁻ + F", "eV": {"ωB97M-V": 0.09, "PBE0-D3(BJ)": 0.28, "r²SCAN-D4": 0.95, "B2GP-PLYP-D3(BJ)": 0.35}, "agreement": "They agree on its sign, and span 0.86 eV (956% of ωB97M-V's).", "of_which_eV": {"zero-point": -0.17, "spin–orbit": 0.0}, "dissociation_energy_of_Mo(vinyl)F5⁻_into_these_in_ωB97M-V_eV": 3.91}, {"dissociative attachment": "e⁻ + Mo(vinyl)F5 → Mo(vinyl)F4 + F⁻", "eV": {"ωB97M-V": -0.35, "PBE0-D3(BJ)": -0.2, "r²SCAN-D4": 0.25, "B2GP-PLYP-D3(BJ)": -0.26}, "agreement": "They disagree on its sign, and span 0.60 eV (171% of ωB97M-V's).", "of_which_eV": {"zero-point": -0.1, "spin–orbit": 0.0}, "dissociation_energy_of_Mo(vinyl)F5⁻_into_these_in_ωB97M-V_eV": 3.47}, {"ion pair": "e⁻ + Mo(vinyl)F5 → Mo(vinyl)F4⁺ + F⁻ + e⁻", "eV": {"ωB97M-V": 8.89, "PBE0-D3(BJ)": 8.89, "r²SCAN-D4": 9.02, "B2GP-PLYP-D3(BJ)": 8.76}, "agreement": "They agree on its sign, and span 0.26 eV (3% of ωB97M-V's).", "of_which_eV": {"zero-point": -0.07, "spin–orbit": 0.0}}]}], "notes": ["In ωB97M-V the lowest dissociative ionisation here is e⁻ + Mo(vinyl)F5 → MoF5 + C2H3⁺ + 2 e⁻, at 9.73 eV. It's the lowest in the other methods too.", "In ωB97M-V the lowest dissociative attachment here is e⁻ + Mo(vinyl)F5 → MoF5⁻ + C2H3, at -2.07 eV. It's the lowest in the other methods too."]}, "structures": [{"species": "Mo(vinyl)F5", "spin": "singlet", "in_ωB97X-D3(BJ)": {"parts": [{"part": "Mo", "count": 1, "Hirshfeld_charge_e": 1.07}, {"part": "vinyl", "count": 1, "distances_Å": {"Mo–C": 2.098}, "Hirshfeld_charge_e": -0.05}, {"part": "F", "count": 4, "distances_Å": {"Mo–F": 1.841}, "Hirshfeld_charge_e": -0.21}, {"part": "F", "count": 1, "distances_Å": {"Mo–F": 1.835}, "Hirshfeld_charge_e": -0.18}], "angles_degrees": {"C–Mo–F": [78, 81, 130], "F–Mo–F": [80, 81, 83, 92, 134, 139]}, "zero_point_energy_eV": 1.51, "atoms_Å": "Mo 0.000 0.000 0.000; C -1.248 -2.402 -1.475; C -0.296 -1.967 -0.667; H -1.285 -3.455 -1.744; H -2.009 -1.756 -1.894; H 0.463 -2.621 -0.251; F 1.753 -0.469 -0.313; F 0.579 1.483 -0.909; F -0.984 1.015 1.168; F 0.332 -0.895 1.574; F -1.478 0.191 -1.070"}}, {"species": "Mo(vinyl)F5⁺", "spin": "doublet", "⟨S²⟩_in_ωB97M-V": 0.75, "starts_relaxed": {"by the learned potential": 26, "by DFT": 3}, "in_ωB97X-D3(BJ)": {"parts": [{"part": "Mo", "count": 1, "Hirshfeld_charge_e": 1.2, "Hirshfeld_spin": 0.78}, {"part": "vinyl", "count": 1, "distances_Å": {"Mo–C": 3.239}, "Hirshfeld_charge_e": 0.33, "Hirshfeld_spin": 0.0}, {"part": "F", "count": 1, "distances_Å": {"Mo–F": 2.161}, "Hirshfeld_charge_e": -0.03, "Hirshfeld_spin": 0.01}, {"part": "F", "count": 1, "distances_Å": {"Mo–F": 1.777}, "Hirshfeld_charge_e": -0.12, "Hirshfeld_spin": 0.04}, {"part": "F", "count": 2, "distances_Å": {"Mo–F": 1.792}, "Hirshfeld_charge_e": -0.13, "Hirshfeld_spin": 0.09}, {"part": "F", "count": 1, "distances_Å": {"Mo–F": 1.772}, "Hirshfeld_charge_e": -0.11, "Hirshfeld_spin": 0.01}], "angles_degrees": {"C–Mo–F": [21, 68, 79, 101, 159], "F–Mo–F": [82, 83, 95, 99, 108, 120, 128, 177]}, "zero_point_energy_eV": 1.492, "atoms_Å": "Mo 0.000 0.000 0.000; C -1.020 -3.121 -2.195; C 0.017 -2.905 -1.433; H -1.414 -4.130 -2.240; H -1.489 -2.346 -2.788; H 0.630 -3.533 -0.804; F 0.550 -1.560 -1.390; F 1.662 0.538 -0.324; F -0.500 1.329 1.093; F 0.085 -1.328 1.199; F -1.411 0.141 -1.062"}}, {"species": "Mo(vinyl)F5⁻", "spin": "doublet", "⟨S²⟩_in_ωB97M-V": 0.76, "starts_relaxed": {"by the learned potential": 26, "by DFT": 2}, "in_ωB97X-D3(BJ)": {"parts": [{"part": "Mo", "count": 1, "Hirshfeld_charge_e": 0.85, "Hirshfeld_spin": 0.79}, {"part": "vinyl", "count": 1, "distances_Å": {"Mo–C": 2.127}, "Hirshfeld_charge_e": -0.34, "Hirshfeld_spin": 0.05}, {"part": "F", "count": 1, "distances_Å": {"Mo–F": 1.865}, "Hirshfeld_charge_e": -0.25, "Hirshfeld_spin": 0.0}, {"part": "F", "count": 1, "distances_Å": {"Mo–F": 1.936}, "Hirshfeld_charge_e": -0.36, "Hirshfeld_spin": 0.04}, {"part": "F", "count": 1, "distances_Å": {"Mo–F": 1.855}, "Hirshfeld_charge_e": -0.27, "Hirshfeld_spin": -0.01}, {"part": "F", "count": 2, "distances_Å": {"Mo–F": 1.904}, "Hirshfeld_charge_e": -0.32, "Hirshfeld_spin": 0.06}], "angles_degrees": {"C–Mo–F": [81, 90, 91, 92, 163], "F–Mo–F": [83, 86, 90, 94, 107, 170, 171]}, "zero_point_energy_eV": 1.418, "atoms_Å": "Mo 0.000 0.000 0.000; C -0.369 -2.550 -1.808; C -0.775 -1.823 -0.774; H -0.864 -3.477 -2.099; H 0.483 -2.241 -2.408; H -1.639 -2.187 -0.208; F 1.179 -0.250 -1.424; F 1.068 1.588 0.289; F -1.306 -0.012 1.317; F 1.082 -0.940 1.253; F -1.238 1.024 -1.021"}}], "notes_on_the_results": {"doubts": ["ωB97M-V lies 0.43 eV outside the other functionals' range for e⁻ + Mo(vinyl)F5 → MoF5⁻ + C2H3⁺ + e⁻ (and over 0.3 eV for 1 more threshold), so the main value is unsure. In smaller compounds of transition metals where it did so, CCSD(T) usually lay towards the others."]}, "run_times": ["ωB97X-D3(BJ) relaxations of a neutral species, with its vibrations, and its single points in four functionals and with spin–orbit coupling, and its ions at that structure, its Hartree–Fock orbitals and its dipole in small fields, in PySCF, 2 runs (10 to 11 atoms): 1,106 to 1,603 s each on 8 vCPUs (AMD EPYC, Intel Xeon).", "search over the ions' shapes, conformers and spins, with the learned potential OrbMol-v2, 4 runs (5 to 11 atoms): 24 to 77 s each on 4 vCPUs (AMD EPYC).", "ωB97X-D3(BJ) relaxations of a cation, with its vibrations, and its single points in four functionals and with spin–orbit coupling, in PySCF, 2 runs (10 to 11 atoms): 827 to 1,268 s each on 8 vCPUs (Intel Xeon).", "ωB97X-D3(BJ) relaxations of an anion, with its vibrations, and its single points in four functionals and with spin–orbit coupling, in PySCF, 2 runs (10 to 11 atoms): 1,262 to 2,738 s each on 8 vCPUs (AMD EPYC).", "ωB97X-D3(BJ) relaxations of a neutral species, with its vibrations, and its single points in four functionals and with spin–orbit coupling, and its ions at that structure, its Hartree–Fock orbitals and its dipole in small fields, in PySCF, 3 runs (1 to 6 atoms): 14 to 925 s each on 4 vCPUs (AMD EPYC).", "ωB97X-D3(BJ) relaxations of a cation, with its vibrations, and its single points in four functionals and with spin–orbit coupling, in PySCF, 3 runs (1 to 6 atoms): 10 to 471 s each on 4 vCPUs (AMD EPYC).", "ωB97X-D3(BJ) relaxations of an anion, with its vibrations, and its single points in four functionals and with spin–orbit coupling, in PySCF, 3 runs (1 to 6 atoms): 13 to 2,392 s each on 4 vCPUs (AMD EPYC).", "search over shapes, conformers and spins, with the learned potential OrbMol-v2 (10 atoms): 42 s on 4 vCPUs (AMD EPYC)."]}